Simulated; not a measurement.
{"material": "amorphous HfO₂", "defect": "interstitial H", "method": "These results are calculated by density functional theory, in the hybrid HSE06 unless a key names another functional. The film is modelled by 6 periodic cells, with no surface, which were chosen from 12 for a low energy and a wide gap. First the learned potential PET-MAD-S 1.6 quenched them from the melt at about 70 K/ps, with springs to keep hot anions from pairing. r²SCAN then aged each by keeping whichever of over 100 local disturbances lowered it, and r²SCAN+rVV10 relaxed it to zero stress. Plain r²SCAN then relaxed its atoms once more. Each site is a random hollow of a cell. The film only relaxes about the defect, and isn't melted or annealed with it, so an impurity that was there during growth may be bonded otherwise. The search can move the defect by a bond or more, and to another place at each charge. Our plane-wave PAW DFT code relaxed each charge at fixed volume and spin, first in r²SCAN (500 eV) from distorted starts and from the neighbouring charges' structures, and then in HSE06 (450 eV) from the best of those, at Γ. Spin–orbit coupling and zero-point motion are left out. Charged cells have Kumagai and Oba's correction, and vertical levels that of Gake et al., both in our own code, with the film's dielectric constants from perturbation theory in r²SCAN, at Γ in one to three of its cells.", "known_error": "In our tests, mostly on vacancies, H and main-group guests in oxides and nitrides, a site's thermodynamic level in HSE06 moved by 0.05 eV in VASP at the same structures (root mean square), by 0.2 in a cell four times as large, and by 0.2 with 60% more starts, which moved a mean of six sites by 0.1. Most hardly moved, and a few by 1 eV or more. Those starts moved HSE06's vertical levels by 0.4 eV, and formation energies in both HSE06 and r²SCAN by 0.2, apart from two sites in Si₃N₄. Where we compared them, HSE06's gaps of such cells lay from about 1.5 eV under measured ones (SiO₂ and AlN) to about 1 over (Nb₂O₅), so whether a level near an edge is in a real film's gap isn't settled.", "check_against_measurements": "In HSE06, eleven vertical levels in amorphous oxides were 0.9 eV from measured absorption, photoemission and detrapping energies (root mean square), which misses our bar of 0.6, though an absorption also has the attraction that these leave out. The error in a change was 1.2 eV, against 2.1 for predicting none. HSE06's thermodynamic levels in two silicate glasses failed against redox potentials in melts: under 80% of pairs were in order, and changes were worse than predicting none. A melt compensates each charge and these cells don't, and the errors follow the defect's charge, by about 1 eV for each unit.", "definitions": "A level is the Fermi level at which two relaxed charges are equal in energy, whatever barrier lies between them. A vertical level keeps the atoms of its first charge, and has no attraction between electron and hole. Each method's edges are its own highest filled and lowest empty levels of the same cell with nothing added. They can be tail states, and they and the film's own traps can lie on the miscoordinated atoms that a fast quench leaves. U is the level at which a charge gains an electron less that at which it loses one. It is given only at sites where every carrier is on or beside the defect, so its mean needn't be the difference of the mean levels. A carrier counts as spread if under about half of it lies in a sphere of 15 atoms' volume. So small a cell can't hold a shallow, hydrogen-like state. A state with no unpaired electron is spin-restricted. Each method has its own state of each charge, which is the lowest that it found, except that one with a spread carrier has to be 0.7 eV lower to count, and one with a carrier trapped elsewhere 0.5 eV. Charges that weren't tried can be lower, as the film itself can trap further carriers. A bond is any contact within 0.45 Å of the covalent radii's sum that no third atom bridges at over 80°. Formation energies have the Fermi level at the method's own valence edge, and exchange atoms with H₂ molecules. They leave out what the glass itself gained, where undoing the defect shows a gain. An atom's spin or share is that in its Voronoi cell.", "charges_tried": ["+1", "0", "−1"], "site": "12 of 12", "place_angstrom": [0.4, 5.44, 0.96], "the_host_cells_atoms_by_number_of_bonds_in_r2scan": {"Hf": {"5": 1, "6": 12, "7": 19, "8": 4}, "O": {"2": 3, "3": 42, "4": 25, "5": 2}}, "structure_before_relaxing_made_from_the_r2scan_host": {"lattice_angstrom": [[11.318, 0.218, -0.187], [0.216, 10.967, -0.018], [-0.187, -0.018, 10.689]], "positions_angstrom": {"Hf1": [10.1, 7.27, 6.88], "Hf2": [10.08, 7.34, -0.16], "Hf3": [4.22, 4.71, 1.27], "Hf4": [3.18, 8.56, 7.41], "Hf5": [4.3, 5.72, 5.97], "Hf6": [0.74, 1.91, 9.26], "Hf7": [3.31, 7.65, 10.53], "Hf8": [9.92, 6.94, 3.65], "Hf9": [4.31, 1.42, 3.61], "Hf10": [8.03, 4.73, 6.18], "Hf11": [7.99, 10.23, 10.1], "Hf12": [1.18, 5.61, 9.34], "Hf13": [7.8, 1.91, 4.42], "Hf14": [5.63, 3.45, 8.88], "Hf15": [8.94, 9.8, 5.06], "Hf16": [10.22, 3.78, 3.94], "Hf17": [-0.33, 9.79, 8.67], "Hf18": [8.78, 4.35, 9.51], "Hf19": [6.71, 10.39, 2.45], "Hf20": [6.57, 7.14, 8.35], "Hf21": [2.04, 3.28, 3.38], "Hf22": [1.45, 6.5, 2.17], "Hf23": [1.15, 5.49, 5.66], "Hf24": [7.9, 4.55, 2.11], "Hf25": [3.75, 8.6, 3.21], "Hf26": [6.62, 7.55, 4.53], "Hf27": [10.22, 2.08, 1.03], "Hf28": [1.9, 0.21, 1.03], "Hf29": [3.78, 1.9, 6.77], "Hf30": [4.54, -0.04, 9.56], "Hf31": [0.54, 1.5, 5.99], "Hf32": [6.94, 7.34, 1.05], "Hf33": [6.18, 10.42, 6.59], "Hf34": [1.08, 9.06, 5.13], "Hf35": [10.05, 9.96, 1.89], "Hf36": [8.76, 1.84, 7.6], "O37": [9.69, 5.17, 2.56], "O38": [3.11, 9.21, 5.15], "O39": [9.78, 5.43, 5.28], "O40": [1.72, 8.12, 3.36], "O41": [7.88, 0.41, 6.14], "O42": [3.01, 9.28, 1.21], "O43": [3.91, 9.16, 9.28], "O44": [-0.02, 0.03, 1.91], "O45": [1.46, 3.71, 9.03], "O46": [4.67, 6.93, 7.61], "O47": [5.22, 1.12, 5.49], "O48": [6.82, 5.11, 8.75], "O49": [8.09, 9.11, 1.48], "O50": [5.84, 8.35, 2.53], "O51": [0.67, 3.43, 5.29], "O52": [7.43, 2.56, 8.99], "O53": [6.85, 9.63, 4.55], "O54": [2.89, 4.73, 4.82], "O55": [10.83, 1.2, 7.48], "O56": [6.56, 8.44, 6.69], "O57": [8.64, 3.49, 0.59], "O58": [6.64, 10.46, 8.54], "O59": [4.18, 3.32, 2.84], "O60": [8.41, 6.46, 7.53], "O61": [6.31, 1.42, 3.07], "O62": [10.65, 7.96, 8.67], "O63": [4.65, 7.15, 4.48], "O64": [10.56, 7.67, 1.81], "O65": [8.84, 0.55, 0.82], "O66": [4.28, 10.51, 7.26], "O67": [7.81, 4.04, 4.18], "O68": [8.43, 6.07, 0.42], "O69": [6.09, 5.48, 1.71], "O70": [6.28, 10.68, 0.41], "O71": [13.85, 1.58, 2.38], "O72": [8.97, 2.56, 2.78], "O73": [8.68, 7.77, 5.19], "O74": [9.27, 3.87, 7.57], "O75": [4.69, 10.48, 3.01], "O76": [0.48, 5.53, 3.71], "O77": [0.31, 5.68, 7.47], "O78": [3.1, 5.57, 10.33], "O79": [8.67, 10.98, 3.39], "O80": [-0.68, 5.29, -0.74], "O81": [1.95, 1.55, 7.47], "O82": [4.43, 3.86, 7.11], "O83": [10.03, 2.55, 9.59], "O84": [2.17, 4.61, 1.87], "O85": [4.95, 3.51, 10.67], "O86": [4.87, 1.65, 8.45], "O87": [10.4, 9.15, 3.78], "O88": [9.76, 2.22, 5.3], "O89": [2.78, 1.97, 4.98], "O90": [3.51, 6.84, 1.9], "O91": [2.57, 6.8, 6.28], "O92": [0.65, 10.94, 4.84], "O93": [10.21, 9.42, -0.15], "O94": [1.0, 6.91, 0.3], "O95": [5.38, 7.29, 10.3], "O96": [8.98, 0.03, 8.69], "O97": [7.32, 2.83, 6.29], "O98": [11.37, 7.46, 5.24], "O99": [12.01, 2.19, 11.05], "O100": [2.2, 7.41, 8.86], "O101": [10.13, 9.39, 6.61], "O102": [0.15, 2.76, 2.81], "O103": [7.8, 8.15, 9.74], "O104": [3.03, 0.9, 10.38], "O105": [7.86, 6.76, 3.06], "O106": [1.33, 9.34, 7.2], "O107": [0.72, -0.22, 9.83], "O108": [6.39, 5.84, 5.77], "H109": [0.4, 5.44, 0.96]}}, "gap_in_hse06_ev": 5.61, "gap_in_r2scan_ev": 4.49, "levels": [{"charges": "+1/0", "above_valence_edge_in_hse06_ev": 4.88, "below_conduction_edge_in_hse06_ev": 0.73, "above_valence_edge_in_r2scan_ev": 4.04, "notes_on_hse06": ["Here a carrier lies mainly on the film's atoms beyond the defect's first neighbours at charge 0, in a trap that the film has anyway or that the defect made."]}, {"charges": "0/−1", "above_valence_edge_in_hse06_ev": 2.71, "below_conduction_edge_in_hse06_ev": 2.9, "above_valence_edge_in_r2scan_ev": 1.85, "notes_on_hse06": ["Here a carrier lies mainly on the film's atoms beyond the defect's first neighbours at charge 0, in a trap that the film has anyway or that the defect made."]}, {"charges": "+1/−1", "above_valence_edge_in_hse06_ev": 3.8, "below_conduction_edge_in_hse06_ev": 1.81, "above_valence_edge_in_r2scan_ev": 2.94}], "vertical_levels": [{"from_charge": "−1", "to_charge": "0", "above_valence_edge_in_hse06_ev": 0.01, "below_conduction_edge_in_hse06_ev": 5.6}], "states_in_hse06": [{"charge": "+1", "unpaired_electrons": 0, "carriers": "on or beside the defect", "lowest_of_the_charges_tried_at_fermi_levels": "below 3.80 eV", "formation_energy_in_hse06_ev": -3.65, "formation_energy_in_r2scan_ev": -2.84, "correction_included_in_hse06_ev": 0.12, "bonds_of_the_added_H": "O at 0.97 Å", "unpaired_electrons_tried_in_either_method": [0], "starts": {"HSE06": 1, "r²SCAN": 27}, "largest_force_ev_per_angstrom": 0.037, "relaxed_positions_of_atoms_that_moved_over_0.15_angstrom": {"O99": [12.08, 2.34, 11.05], "H109": [1.37, 2.95, 0.85]}}, {"charge": "0", "unpaired_electrons": 1, "carriers": "some trapped elsewhere in the film", "formation_energy_in_hse06_ev": 1.23, "formation_energy_in_r2scan_ev": 1.2, "bonds_of_the_added_H": "O at 0.97 Å", "atoms_with_most_spin": [{"atom": "Hf23", "spin": 0.28, "from_the_added_atom_angstrom": 5.6, "bonds": "O at 2.00, O at 2.07, O at 2.10, O at 2.10, O at 2.13, O at 2.18, O at 2.83 Å"}, {"atom": "Hf5", "spin": 0.18, "from_the_added_atom_angstrom": 6.6, "bonds": "O at 2.06, O at 2.06, O at 2.12, O at 2.13, O at 2.15, O at 2.19 Å"}], "other_minima": [{"uncorrected_energy_over_this_in_hse06_ev": 0.46, "unpaired_electrons": 1}], "unpaired_electrons_tried_in_either_method": [1], "starts": {"HSE06": 2, "r²SCAN": 33}, "largest_force_ev_per_angstrom": 0.018, "relaxed_positions_of_atoms_that_moved_over_0.15_angstrom": {"Hf29": [3.75, 2.14, 6.73], "O38": [3.1, 9.43, 4.96], "O43": [3.82, 9.18, 9.41], "O45": [1.48, 3.64, 9.17], "O66": [4.32, 10.33, 7.33], "O82": [4.58, 3.94, 7.11], "O91": [2.51, 7.08, 6.13], "H109": [1.37, 2.93, 0.84]}}, {"charge": "−1", "unpaired_electrons": 0, "lowest_of_the_charges_tried_at_fermi_levels": "above 3.80 eV", "formation_energy_in_hse06_ev": 3.94, "formation_energy_in_r2scan_ev": 3.05, "correction_included_in_hse06_ev": 0.02, "bonds_of_the_added_H": "Hf at 1.94, Hf at 1.96 Å", "unpaired_electrons_tried_in_either_method": [0], "starts": {"HSE06": 1, "r²SCAN": 20}, "largest_force_ev_per_angstrom": 0.042, "relaxed_positions_of_atoms_that_moved_over_0.15_angstrom": {"Hf2": [10.4, 7.26, -0.13], "Hf5": [4.33, 5.84, 6.05], "Hf6": [0.72, 1.7, 9.3], "Hf9": [4.27, 1.4, 3.77], "Hf11": [7.86, 10.32, 10.08], "Hf12": [1.43, 5.41, 9.18], "Hf23": [1.28, 5.42, 5.88], "Hf29": [3.49, 2.75, 6.77], "Hf30": [4.39, 0.08, 9.44], "Hf33": [6.11, 10.58, 6.6], "O38": [3.12, 9.35, 5.08], "O43": [3.72, 9.23, 9.45], "O45": [2.44, 4.56, 7.48], "O46": [4.69, 7.1, 7.61], "O47": [5.04, 1.29, 5.66], "O48": [6.86, 5.14, 8.94], "O54": [3.06, 4.56, 5.01], "O56": [6.68, 8.62, 6.78], "O58": [6.56, 10.9, 8.53], "O64": [10.77, 7.56, 1.86], "O66": [4.31, 10.32, 7.39], "O68": [8.6, 6.26, 0.32], "O70": [6.16, 10.79, 0.37], "O76": [0.64, 5.38, 3.81], "O78": [3.2, 5.41, 10.32], "O80": [-0.5, 5.19, -0.76], "O81": [1.83, 1.83, 7.54], "O82": [4.98, 4.15, 7.1], "O85": [5.05, 3.39, 10.79], "O86": [4.46, 1.93, 8.36], "O89": [2.63, 1.92, 5.05], "O91": [2.56, 6.99, 6.15], "O93": [10.09, 9.33, -0.11], "O94": [1.19, 6.81, 0.27], "O103": [7.44, 8.36, 9.68], "O104": [2.81, 0.93, 10.29], "O107": [0.59, -0.27, 9.89], "O108": [6.44, 6.01, 5.81], "H109": [1.61, 3.52, -1.15]}}]}